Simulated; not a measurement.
{"formula": "PbBr2", "space_group": "Pnma", "property": "relaxed structure and ground state", "method": {"name": "LDA", "program": "dft", "in_general": "The crystal is relaxed with density functional theory in a plane-wave PAW code, using LDA, the local density approximation, with spin. DFT starts from a learned potential's guess (PET-MAD or PET-OMat) where that lies near the starting structure, and from the starting structure too where the guess goes far. A few collinear magnetic orders are tried wherever a moment survives, and the relaxation keeps the starting symmetry unless such an order lowers it. All this is at 0 K, for perfectly ordered crystals, without zero-point energy, spin–orbit coupling, a Hubbard U or long-range dispersion forces.", "caveats": ["Spin–orbit coupling, which is left out, may narrow this gap. In our tests on 186 insulators with lead, pooled over methods from PBE and r²SCAN to hybrids and G₀W₀, it took 0.3 eV off the gap in the median, and up to 1.4.", "Its PAW files were made for PBE, and in tests two programs' LDA formation energies typically differed by 0.01 eV per atom, and by 0.02 in oxides."]}, "structure": {"cell": {"a": 7.814, "b": 4.615, "c": 9.404}, "sites": [["Pb", "4c", 0.2352, 0.25, 0.0942], ["Br", "4c", 0.0181, 0.25, 0.8371], ["Br", "4c", 0.1412, 0.25, 0.4199]], "relaxed_in": "LDA", "starting_structure": "a measured one from the Crystallography Open Database", "before_relaxation": {"space_group": "Pnma", "cell": {"a": 8.068, "b": 4.767, "c": 9.466}, "sites": [["Pb", "4c", 0.235, 0.25, 0.087], ["Br", "4c", 0.02, 0.25, 0.83], ["Br", "4c", 0.14, 0.25, 0.43]]}}, "values": {"volume_Å3_per_atom": 28.26, "density_g_per_cm3": 7.19, "formation_energy_eV_per_atom": -0.876, "band_gap_eV": 2.95, "least_direct_gap_eV": 3.04, "magnetic_order": "none"}, "measured": ["Measured at an unlisted temperature: a = 8.068 Å, b = 4.767 Å and c = 9.466 Å (Wyckoff, Crystal Structures, volume 1, 1963; COD 9009196). The relaxed volume is 6.8% smaller. In the measured cell, the relaxed fractional coordinates put every atom within 0.10 Å of its measured place."], "notes_on_the_results": {"notes": ["Relaxed PbBr₂: space group Pnma, 12 atoms in the primitive cell, 28.26 Å³ per atom, 7.19 g/cm³", "Neighbours: Pb has 7 Br at 2.95 to 3.18 Å [2 more Br at 3.78 Å]. Br1 has 3 Pb (1 at 2.95 and 2 at 3.11 Å). Br2 has 4 Pb (2 at 2.99, 1 at 3.15 and 1 at 3.18 Å).", "Formation energy: −0.876 eV per atom, from fcc Pb (space group Fm-3m) and solid Br₂ (space group Cmce).", "Magnetism: no moments survive from a start with parallel spins.", "Band gap (LDA): 2.95 eV, indirect, from a point near k = (0.38, 0.45, 0.06) to a point near k = (0.35, 0.27, 0). At their nearest, the two edges' k-points lie 0.25 Å⁻¹ apart. The least direct gap is 3.04 eV, at a point near k = (0.33, 0.31, 0). Spin–orbit coupling, which is left out, may narrow this gap. In our tests on 186 insulators with lead, pooled over methods from PBE and r²SCAN to hybrids and G₀W₀, it took 0.3 eV off the gap in the median, and up to 1.4. Here k is in the reciprocal axes of the conventional cell."]}, "run_times": {"this_calculation": ["LDA single point (12 atoms, 45 k-points, spin-polarised): 18 s on 4 vCPUs (Intel Xeon).", "LDA relaxation (12 atoms, 45 k-points, 9 steps): 50 s on 4 vCPUs (Intel Xeon).", "LDA relaxation (12 atoms, 108 k-points, 2 steps): 9 s on 16 vCPUs (AMD EPYC).", "LDA single point with band energies, 4 runs (12 atoms, 45 k-points): from 7 s (bands at 32 k-points) to 26 s (bands at 78 k-points) on 4 vCPUs, summing to 57 s.", "Together these used 11 vCPU-minutes."]}}